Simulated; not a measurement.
{"property": "migration barrier of a dopant or an impurity", "host": "CaF2", "host_structure": "fluorite-type", "guest": "Ag", "defect": "interstitial Ag", "charge": 0, "unpaired_electrons": 1, "choice_of_charge": "A rough first look in r²SCAN tried the charges +2, +1 and 0. This one was taken as the lowest of those over part of the gap. It needn't be the stable one at a given Fermi level.", "definition": "The highest point of the lowest path that was found on which the guest can travel without end in at least one direction, counted from the defect's lowest form (a form is a relaxed local minimum), at a fixed charge and spin. As for diffusion in equilibrium, the path needn't pass through that form, though a guest that starts there has to get out of it first. The guest may take a host atom's site while that atom stays beside it (within 3.3 Å for the lowest form, unless the path has a lower one, and about 4.7 Å on the way, or 0.3 Å more in the larger cell). It leaves out the energy to form the defect, and any trapping at others.", "method": "Plane-wave PAW DFT in our DFT code, on the host's r²SCAN lattice, with the supercell fixed and all atoms free. Forms were relaxed from many starts and joined by climbing-image elastic bands, in r²SCAN at 420 eV, in 81 sites with one mean-value k-point. The search then went on from its low forms and hops in 324 sites with the Γ point. In all it took 71 relaxations and 48 bands in r²SCAN. r²SCAN's barrier is from single points on the deciding structures, at 520 eV with one mean-value k-point. HSE06's adds to each of those the change from r²SCAN to HSE06 in the 81-site cell, where both relaxed the forms and the bands. HSE06 had no search of its own. The number of unpaired electrons was held, and a path on which it changes could be lower. There is no zero-point, thermal, spin–orbit or added dispersion term.", "known_errors": "Against measured barriers of interstitials, r²SCAN missed 13 in covalent semiconductors, mostly silicon, by 0.11 eV on average (at worst 0.75 too low); 5 of H, Li and He in TiO₂, SnO₂ and In₂O₃ by 0.42 eV on average (at worst 1.15 too low); and 10 loosely measured ones, most in nitrides, by 0.43 eV on average (at worst 1.15 too low). HSE06 did about as well. None was of a halogen or in HfO₂, ZrO₂ or Al₂O₃, and a measured barrier can include trapping or be along a harder direction. The search can miss a lower form or path. A second one, with other random starts and twice the effort, moved 3 of 97 barriers by over 0.1 eV. VASP, on the same structures, came within 0.02 eV of 18 r²SCAN barriers of closed-shell defects in hosts with a gap, on average, and 0.11 at worst.", "migration_barrier_eV": {"r2SCAN": 0.96, "HSE06": 0.98}, "r2SCAN_barrier_is_for_travel": "in all three dimensions", "directions": {"about": "These are r²SCAN's as relaxed, and those by extent count from form A. Directions and planes are in the conventional cell, and stand for their equivalents, which together may span more dimensions than one path does. All but the lowest had a lighter search, and so are upper bounds.", "r2SCAN_barriers_by_extent_of_travel_eV": {"in all three dimensions": 0.96}}, "path": {"about": "Structures and energies here are r²SCAN's as relaxed, before the final single points, and energies count from form A. A letter stands for all of a form's copies by symmetry, and a hop may be taken either way. Up to five of the lowest forms are listed, with those on the path. Other atoms than those named may lie well off their sites.", "forms": {"A": {"r2SCAN_energy_eV": 0.0, "is": "Ag between the sites. Nearest to the guest are 8 F at 2.52 Å and 6 Ca at 2.85 Å."}, "B": {"r2SCAN_energy_eV": 0.92, "is": "Ag on a site of F, with a displaced F atom 2.2 Å from it. Nearest to the guest are 1 F at 2.24 Å, 3 F at 2.58 Å and 3 Ca at 2.67 Å."}, "C": {"r2SCAN_energy_eV": 1.37, "is": "Ag 0.5 Å from a site of Ca, with a displaced Ca atom 2.8 Å from it. Nearest to the guest are 4 F at 2.46 Å, 1 Ca at 2.79 Å and 4 F at 3.02 Å."}}, "hops": [{"hop": 1, "between": ["A", "A"], "largest_moves": "Ag by 3.9 Å", "r2SCAN_energies_along_it_eV": [0.0, 0.2, 0.47, 0.76, 0.96, 0.94, 0.62, 0.39, 0.2, 0.0], "is_the_highest": true}], "a_sequence_of_hops_that_repeats": [1], "at_the_highest_saddle": "Nearest to the guest are 4 F at 2.37 to 2.65 Å, 4 Ca at 2.59 to 2.81 Å and 1 F at 2.96 Å."}, "r2SCAN_as_relaxed_by_sites_in_the_supercell_eV": {"81": 1.17, "324": 0.96, "81, for the larger cell's form and saddle": 1.17}, "structures": {"about": "The cells are the host's r²SCAN ones. The atoms are those within 4.5 Å of the guest, in Å from it, as r²SCAN relaxed them. The saddle needn't lie beside the lowest form.", "space_group": "Fm-3m (225)", "conventional_cell_ang": [[5.439, 0.0, 0.0], [0.0, 5.439, 0.0], [0.0, 0.0, 5.439]], "supercell_ang": [[0.0, 0.0, 16.316], [16.316, 0.0, 0.0], [0.0, 16.316, 0.0]], "lowest_form": ["Ag 0.00 0.00 0.00", "F 1.45 -1.45 1.45", "F 1.45 -1.45 -1.45", "F -1.45 -1.45 1.45", "F -1.45 -1.45 -1.45", "F 1.45 1.45 -1.45", "F 1.45 1.45 1.45", "F -1.45 1.45 1.45", "F -1.45 1.45 -1.45", "Ca 0.00 -2.85 0.00", "Ca 0.00 0.00 2.85", "Ca -2.85 0.00 0.00", "Ca 2.85 0.00 0.00", "Ca 0.00 0.00 -2.85", "Ca 0.00 2.85 0.00"], "highest_saddle": ["Ag 0.00 0.00 0.00", "F 1.44 -1.43 -1.23", "F -2.48 -0.16 0.07", "F 0.16 2.48 0.07", "Ca -1.40 1.41 1.66", "F 0.16 -0.16 2.64", "Ca -1.06 -1.87 -1.63", "Ca 1.87 1.06 -1.63", "Ca 1.78 -1.78 1.24", "F 0.21 -0.21 -2.94", "F 0.18 -3.15 -0.01", "F 3.15 -0.18 -0.01", "F -2.55 2.55 0.06", "F -2.46 -0.34 -2.72", "F 0.34 2.47 -2.72", "F -2.56 -0.17 2.78", "F 0.17 2.56 2.78", "F -2.48 -2.94 -0.12", "F 2.95 2.48 -0.12", "F 0.30 -2.93 2.67", "F 2.94 -0.30 2.67", "Ca -3.81 1.10 -1.38", "Ca -1.10 3.81 -1.38", "F 0.25 -3.12 -2.92", "F 3.12 -0.25 -2.92", "Ca -3.83 -1.60 1.31", "Ca 1.60 3.83 1.31", "F 3.10 -3.09 -0.03", "F -2.43 2.44 -2.72", "Ca -1.11 1.11 -4.14", "Ca -1.10 -1.59 4.02", "Ca 1.59 1.11 4.02"]}, "warnings_in_any_run_including_those_set_aside": {"cutoff_below_recommended": "The cutoff of 420 eV is below the recommended 500 eV.", "lost_moment": "An atom or the cell lost its initial magnetic moment.", "changed_spin": "The magnetic moment of an atom or the cell changed by 0.0 Bohr magnetons between two SCF runs.", "neb_end_point": "The first end point is at least 1.095 eV higher than another geometry on the same side of the energy maximum, so the barrier from this end point is underestimated."}, "run_times": ["a first look at one charge, with several r²SCAN relaxations side by side, in our DFT code (82 atoms): 210 s on 16 vCPUs (AMD EPYC).", "a stretch of the search, which is many r²SCAN relaxations and elastic bands, in our DFT code, 2 runs (82 atoms): 4,228 to 6,241 s each on 16 vCPUs (AMD EPYC).", "r²SCAN single point, in our DFT code, 2 runs (82 atoms): 22 to 37 s each on 16 vCPUs (AMD EPYC).", "a stretch of the search, which is many r²SCAN relaxations and elastic bands, in our DFT code (325 atoms): 3,645 s on 32 vCPUs (AMD EPYC).", "r²SCAN single point, at the higher cutoff and on the finer mesh, in our DFT code, 3 runs (325 atoms): 354 to 425 s each on 16 vCPUs (AMD EPYC).", "relaxations in r²SCAN and then in HSE06, in our DFT code (82 atoms): 146 s on 16 vCPUs (AMD EPYC).", "elastic bands in r²SCAN and then in HSE06, with their ends' relaxations, in our DFT code, 2 runs (82 atoms): 883 to 1,075 s each on 16 vCPUs (AMD EPYC).", "HSE06 single point, in our DFT code (82 atoms): 120 s on 16 vCPUs (AMD EPYC)."]}